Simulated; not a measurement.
{"step": "CH3CH2OH* → CH2CH2OH* + H*", "covered_by": "(Cp)*, 3 in the cell, or 1.9 a nm²", "abbreviations": {"Cp": "cyclopentadienyl, C5H5"}, "face": "Ir(111)", "about": "Part of a network of reactions for the thermal atomic layer deposition of Ir on itself. The slab was cut from the crystal at rev-vdW-DF2's lattice (a = 3.859 Å), and is 11.1 Å thick, with its lowest 67% of atoms held. In rev-vdW-DF2's tests of this slab with Cl, CO and an adatom, a finer k-mesh than the energies' moved an energy of adsorption by up to 0.02 eV (1.0%), a wider cell (where the site was the same) by 0.05 eV (2.3%), and more held layers by 0.06 eV (2.9%), where the percentages are of those energies' mean size.", "method": "Plane-wave PAW DFT in our DFT code. rev-vdW-DF2 made the structures and vibrations, from starts that learned potentials proposed, and r²SCAN+rVV10, optB88-vdW and RPBE are single points on those structures. optB88-vdW is close kin to rev-vdW-DF2, so their agreement shows little. RPBE has no dispersion, so it binds large fragments too weakly, to the slab and to each other. A star marks what is adsorbed. Energies are electronic, with no zero-point energy unless they say so. PET-MAD ran with D3 dispersion. The slab is Ir150, with its lowest 100 atoms held, in a cell of 1.61 nm² by 27.5 Å, with a dipole correction. Its k-mesh is 2×2 shifted for structures and 3×3 shifted for energies, which are extrapolated from a Gaussian smearing of 0.2 eV. Each energy had a search for lower electronic states. rev-vdW-DF2's also tested for a magnet, and the other methods have spin only where it found one. In a bond or a structure the slab's atoms are marked (s) and the layer's (l), and z is from the slab's highest atom under the layer alone. Atoms count as bonded within 1.22 times the sum of their covalent radii plus 0.1 Å, and hollows of different stacking aren't told apart. Wavenumbers are with the slab held still, so by the reduced mass the stretch of a bond to one of its atoms is too low, by up to about half where that atom is much the lighter. The layer is held still too, so the stretch of a heavy atom's bond to one of its light atoms can be several times too low. The layer's copies are spectators, and whatever the equation names is added to them. Every structure has that same count, which stay whole on the slab but are arranged anew, and its energy is taken against the layer alone, as its own search arranged it, which needn't be the lowest way. What is added can squeeze the spectators into the rest of a small cell, which can cost more than on a wide face at this coverage. Only a metal atom that is added, bare or in a complex, may bond to spectators, and not if one of its ligands is their like. Any other bond to one counts as another species, and so as another step. Whether such a layer would form, or last at a process's temperature, isn't tested here. Each reactant and product is at its lowest found, in a cell of its own with the whole layer.", "the_layer_alone_in_rev-vdW-DF2": {"copies_by_their_bonds": {"C to 1 Ir (×5)": 3}}, "search": "The learned potential PET-MAD began 18 scans and 40 guesses with the bonds half made, tried tops in 112 further arrangements of the spectators, and refined the lowest. DFT tried 3 of its lowest paths, and a lower one may exist. Moves between sites, of the spectators too, are taken to be faster than the step.", "known_errors": ["Against 15 barriers of small molecules on Ru, Rh, Ir and NiAl, derived from measurements (three are those of functionals that match molecular beams, one of them RPBE), the mean absolute error was 0.41 eV (46% of the mean size) in rev-vdW-DF2, 0.50 (55%) in r²SCAN+rVV10, 0.35 (39%) in optB88-vdW and 0.16 (18%) in RPBE. On average rev-vdW-DF2 put the 7 from the gas 0.56 eV (77%) too low, the 5 splittings on the surface 0.29 eV (31%) too low and the 3 recombinations 0.28 eV (22%) too high. In rev-vdW-DF2, 29 differences between them of over 0.2 eV (0.87 on average) were 58% off, and 86% had the right sign. So rev-vdW-DF2 missed our pass mark (0.2 eV and 25%, with differences under 50% off and 85% right in sign). RPBE met it. Trends between faces are barely tested. No measured case had a halogen, a precursor or a large ligand, or was on Mo or a silicide.", "That check is of clean faces. Among spectators only two values were checked, water's binding among O on Ru and CO's barrier to burning among O on Rh (with 0.44 of a layer, against the measured 0.5), and the mean absolute error was 0.18 eV (20% of the mean size) in rev-vdW-DF2, 0.33 (37%) in r²SCAN+rVV10, 0.18 (21%) in optB88-vdW and 0.27 (30%) in RPBE. These are too few for a pass.", "A lower arrangement may exist. A fragment that is no step's reactant has seldom had such a start.", "Of 161 random states and tops on covered faces, a search twice as long from another seed found one lower by over 0.1 eV for 29 (18%), by 1.12 eV at most, and only a higher one for 25. It found one for 1 of the 2 that had none.", "In 14 random cases with no spin in the narrower cells, VASP's r²SCAN+rVV10 gave the saddles' heights over their two ends within 0.008 eV of this program's on average (1.0% of their mean size), and 0.04 eV at worst."], "outcome": "The top is a saddle that was converged on DFT's forces, with a negative curvature along its mode. DFT relaxations from its two sides gave the structures before and after it. Those could stop at 0.05 eV/Å, so either may be a shelf and no true minimum.", "top_above_the_reactants_eV": {"covered": {"rev-vdW-DF2": 0.83, "r²SCAN+rVV10": 0.75, "optB88-vdW": 0.95, "RPBE": 1.09, "range": "0.34 eV, 38% of their mean size (0.20 eV without RPBE)"}, "clean": {"rev-vdW-DF2": 0.63, "r²SCAN+rVV10": 0.55, "optB88-vdW": 0.74, "RPBE": 0.9}}, "top_above_the_free_molecule_eV": {"covered": {"rev-vdW-DF2": 0.15, "r²SCAN+rVV10": -0.11, "optB88-vdW": 0.2, "RPBE": 1.4, "range": "1.51 eV, 325% of their mean size (0.31 eV without RPBE)", "signs": "differ"}, "clean": {"rev-vdW-DF2": -0.16, "r²SCAN+rVV10": -0.45, "optB88-vdW": -0.08, "RPBE": 0.93}}, "top_above_the_products_eV": {"covered": {"rev-vdW-DF2": 0.98, "r²SCAN+rVV10": 1.03, "optB88-vdW": 1.03, "RPBE": 0.88, "range": "0.15 eV, 15% of their mean size (0.05 eV without RPBE)"}, "clean": {"rev-vdW-DF2": 0.86, "r²SCAN+rVV10": 0.91, "optB88-vdW": 0.91, "RPBE": 0.83}}, "reaction_energy_eV": {"covered": {"rev-vdW-DF2": -0.15, "r²SCAN+rVV10": -0.29, "optB88-vdW": -0.08, "RPBE": 0.21, "range": "0.50 eV, 274% of their mean size (0.21 eV without RPBE)", "signs": "differ, but only by RPBE's"}, "clean": {"rev-vdW-DF2": -0.23, "r²SCAN+rVV10": -0.36, "optB88-vdW": -0.16, "RPBE": 0.07}}, "rise_of_the_top_from_the_clean_face_eV": {"rev-vdW-DF2": 0.31, "r²SCAN+rVV10": 0.34, "optB88-vdW": 0.28, "RPBE": 0.47, "range": "0.19 eV, 54% of their mean size (0.06 eV without RPBE)", "signs": "agree"}, "rates": {"about": "By transition-state theory, at kT/h over the highest in free energy of the top and the two sides, with no tunnelling, diffusion or count of equivalent paths. Where two fragments meet, a constant is per site, and is to be multiplied by both coverages. The adsorbate's atoms vibrate harmonically on a rigid slab, with imaginary modes and those under 50 cm⁻¹ raised to that, which understates the entropy of what is loosely bound. They leave out the layer's own vibrations and the entropy of its arrangements.", "°C": [200, 300, 400], "forward": {"rev-vdW-DF2_zero_point_change_to_the_top_eV": -0.13, "rev-vdW-DF2_prefactor_over_the_top_at_300_°C_per_s": "5.9e+11", "log10_rate_constant_per_s": {"rev-vdW-DF2": [4.3, 5.6, 6.5], "r²SCAN+rVV10": [5.2, 6.3, 7.2], "optB88-vdW": [3.0, 4.5, 5.6], "RPBE": [1.5, 3.3, 4.6], "range": [3.7, 3.0, 2.6], "range_without_RPBE": [2.2, 1.8, 1.6]}}, "backward": {"rev-vdW-DF2_zero_point_change_to_the_top_eV": -0.04, "rev-vdW-DF2_prefactor_over_the_top_at_300_°C_per_s": "1.3e+13", "log10_rate_constant_per_s": {"rev-vdW-DF2": [3.1, 4.9, 6.2], "r²SCAN+rVV10": [2.5, 4.4, 5.7], "optB88-vdW": [2.5, 4.4, 5.7], "RPBE": [4.2, 5.8, 6.9], "range": [1.7, 1.4, 1.2], "range_without_RPBE": [0.6, 0.5, 0.5]}}, "from_the_gas": {"about": "Of an ideal gas that is trapped at every collision, and then either leaves or takes this step, on 15 sites a nm². It assumes a free way to where the path begins, which may be a ready hole in the layer, so the real chance may be orders of magnitude lower.", "collisions_per_site_and_s_at_10_Pa": [12000.0, 11000.0, 10000.0], "log10_chance_per_collision_if_the_way_in_is_free": {"rev-vdW-DF2": [-5.5, -5.3, -5.1], "r²SCAN+rVV10": [-2.7, -3.0, -3.2], "optB88-vdW": [-6.1, -5.7, -5.5], "RPBE": [-18.9, -16.3, -14.5], "range": [16.2, 13.3, 11.3], "range_without_RPBE": [3.4, 2.7, 2.3]}}}, "in_rev-vdW-DF2": {"apart": {"CH3CH2OH*": "no bond to the slab", "CH2CH2OH*": "C to 1 Ir; O to 1 Ir", "H*": "H to 1 Ir"}, "along_the_path": {"before": {"eV_against_the_top_on_the_structures_mesh": -0.75, "parting_C1–H4_Å": 1.1, "bonded": "no bond to the slab"}, "top": {"eV_against_the_top_on_the_structures_mesh": 0.0, "parting_C1–H4_Å": 1.44, "bonded": "C to 1 Ir; H to 1 Ir; O to 1 Ir"}, "after": {"eV_against_the_top_on_the_structures_mesh": -0.65, "parting_C1–H4_Å": 2.41, "bonded": "C to 1 Ir; H to 3 Ir; O to 1 Ir"}}, "at_the_top": {"bonds_to_the_slab_Å": {"C1–Ir(s)": [2.3], "H4–Ir(s)": [1.66], "O8–Ir(s)": [2.34]}, "own_bonds_Å": {"C1–H2": 1.1, "C1–H3": 1.11, "C1–C5": 1.51, "C5–H6": 1.1, "C5–H7": 1.11, "C5–O8": 1.45, "O8–H9": 0.99}, "bader_charge_e": 0.03, "bader_charges_e": {"C1": -0.13, "H2": 0.05, "H3": 0.03, "H4": 0.06, "C5": 0.46, "H6": 0.03, "H7": 0.01, "O8": -1.03, "H9": 0.55}, "work_function_eV": {"the_layer_alone": 4.04, "with_it": 3.71}, "wavenumbers_cm-1": "810i 90 123 127 188 250 369 406 492 568 741 903 908 1030 1058 1156 1215 1283 1351 1382 1415 1909 2894 2907 2944 2990 3401", "to_the_nearest_spectators_Å": ["O8–H(l) 2.54", "H6–H(l) 3.22", "H4–H(l) 3.25"], "structure_Å": "C1 0.00 0.00 2.26; H2 -1.00 0.46 2.32; H3 -0.05 -0.90 2.90; H4 0.46 -0.98 1.31; C5 1.10 0.90 2.78; H6 2.09 0.46 2.58; H7 0.98 1.05 3.87; O8 1.14 2.20 2.16; H9 0.22 2.56 2.10; Ir(s) 0.01 -0.12 -0.04; Ir(s) 1.39 2.23 -0.17; H(l) 3.41 3.33 2.40; H(l) 5.23 -0.30 2.57; H(l) 1.98 -3.64 2.40"}}, "notes": ["CH3CH2OH* is bound differently on the clean face (O to 1 Ir), so the two faces' values are of unlike states.", "Some of the clean face's values are from a cell of another width.", "In RPBE the reactant lies above the free molecule at this structure, so barriers and rates from that state mean little there."], "doubts": ["The barrier to getting through the layer from the gas has no estimate here, and may be what limits this step."], "run_times": ["a search for a fragment's layers with the learned potential PET-MAD (230 atoms): 4,885 s on 16 vCPUs (AMD EPYC).", "anneals by molecular dynamics, and relaxations with a learned potential, and not DFT (180 atoms): 146 s on one shared H100.", "relaxations with a learned potential, and not DFT (180 atoms): 1 s on one shared H100.", "rev-vdW-DF2 relaxation of a slab in our DFT code, 4 runs (180 atoms): 257 to 403 s each on 16 vCPUs (AMD EPYC, Intel Xeon).", "a run of our DFT code that needed more memory, 3 runs (180 to 189 atoms): 290 to 474 s each on 16 vCPUs (AMD EPYC, Intel Xeon).", "rev-vdW-DF2 single point on a slab in our DFT code, with a search for lower electronic states, 3 runs (180 to 189 atoms): 777 to 957 s each on 32 vCPUs (AMD EPYC, Intel Xeon).", "a search for a fragment's poses with the learned potential PET-MAD (159 atoms): 1,469 s on 16 vCPUs (Intel Xeon).", "a search for a step's saddles with the learned potential PET-MAD, 2 runs (159 to 189 atoms): 2,416 to 2,553 s each on 16 vCPUs (AMD EPYC).", "a search for a fragment's poses among spectators with the learned potential PET-MAD (189 atoms): 1,022 s on 16 vCPUs (AMD EPYC).", "rev-vdW-DF2 search for a saddle and its ends in our DFT code, with the learned potential PET-MAD choosing the steps (189 atoms): 5,388 s on 16 vCPUs (Intel Xeon).", "r²SCAN+rVV10 single point on a slab in our DFT code, with a search for lower electronic states, 2 runs (180 to 189 atoms): 1,218 to 1,772 s each on 16 vCPUs (Intel Xeon).", "optB88-vdW single point on a slab in our DFT code, with a search for lower electronic states, 2 runs (180 to 189 atoms): 444 to 893 s each on 16 vCPUs (Intel Xeon).", "RPBE single point on a slab in our DFT code, with a search for lower electronic states, 2 runs (180 to 189 atoms): 276 to 559 s each on 16 vCPUs (Intel Xeon).", "rev-vdW-DF2 single point on a slab in our DFT code, with a search for lower electronic states (180 atoms): 213 s on 16 vCPUs (Intel Xeon).", "rev-vdW-DF2 force constants of an adsorbate by finite differences in our DFT code, 2 runs (189 atoms): 2,110 to 3,840 s each on 16 vCPUs (Intel Xeon)."]}